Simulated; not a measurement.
{"title": "On LaCl₃(10-10), one La atom takes 1 NMe₂ in exchange for the surface's halide", "sort": "ligand exchange", "process": "A model of a step in thermal atomic layer etching. Materials and reagents are varied systematically, so this pair needn't be a known or workable etch.", "surface": "LaCl₃(10-10). The reacting atom is one of the top La atoms, chosen for its low coordination. It starts with 8 Cl as neighbours, of which no Cl is terminal.", "notation": "Each energy is that of its equation's right side less the left, so it's negative where energy is released. What isn't in square brackets is a gas. NMe₂ is dimethylamide.", "series": [{"series": "On chlorides, heavier halides and chlorinated surfaces, a metal atom takes 1 NMe₂ in exchange for the surface's halide", "what_changes": "the surface", "here": "LaCl₃(10-10)"}, {"series": "On LaCl₃(10-10), one La atom takes 1 of an anionic ligand in exchange for the surface's halide", "what_changes": "the ligand", "here": "NMe₂"}, {"series": "On LaCl₃(10-10), one La atom takes one NMe₂ after another", "what_changes": "their number", "here": 1}], "method": {"slab": "The slab was cut from the crystal, at r²SCAN+rVV10's lattice, as a stoichiometric and nonpolar one whose ending the learned potential PET-MAD chose. Both its sides were relaxed in r²SCAN+rVV10 before its lowest atoms were held. For this record DFT relaxed all but the 24 held atoms of the slab's 96 (La₂₄Cl₇₂), in a periodic cell of 14.92 by 15.09 Å at 60° (1.96 nm²) that is 32.5 Å high.", "dft": "Plane-wave PAW DFT in our DFT code, with a cutoff of 570 eV (around which the plane waves fade out), the Γ point alone, Gaussian smearing of 0.02 eV and a dipole correction. Each gas is one molecule in a box, at the same cutoff. Structures were converged on r²SCAN+rVV10's own forces, to 0.03 eV/Å unless a doubt says otherwise, by our optimiser, in which a learned potential only chooses the next point. Each energy is then a single point with a search for lower electronic states, magnetic ones included. The values in HSE06-D3(BJ), rev-vdW-DF2, RPBE and ωB97M-V are such single points on r²SCAN+rVV10's structures, and not those methods' own minima or saddles. RPBE has no dispersion term, so can put a state that dispersion binds, as it does a large adsorbed molecule, far too high.", "search": "Each changed surface was searched with the potential PET-MAD-S 1.6, learned from r²SCAN without spin, with D3(BJ) added, in 144 to 480 relaxations from random starts, short hot dynamics, ligands placed anew and hops of anions. Only forms in which every ligand is whole and bonded to the reacting atom, and no other metal atom has moved by over 1.6 Å, were counted. Those counts include a deeper search, from new starts and with more moves of anions, for the surface without its La atom and 3 Cl. The vacancy was also searched without the limit on moves, which gained 0.1 eV at most. Molecules' shapes and spins were searched with the learned potential OrbMol-v2. DFT relaxed the lowest one or few of each, and its own lowest is given. A lower form may exist.", "crystal": "The bulk crystal is LaCl₃ in the space group P6_3/m, relaxed in r²SCAN+rVV10, with a 4×4×5 mesh of k-points."}, "known_errors": ["This sort missed our check against the temperatures at which chlorosilanes and TiCl₄ begin to etch fluoride powders, which tests only an order. Over 17 cases, the energy of an atom's whole removal from one flat face in r²SCAN+rVV10 put 28 of 38 like pairs (74%) in the measured order, where the mark was 75% and chance gives 50%. Those cases rest on seven slabs, and no other ligand or sort of surface was tested.", "A search with twice the effort and another seed led DFT to a form of one of the changed surfaces over 0.1 eV lower in 11 of 46 repeated cases (by up to 1.33 eV). Those repeats were made without any deeper search. On halides, slabs with 1.5 to 2.1 times the atoms changed 12 cases' energies by 0.076 eV on average (2.1% of their mean size), and by at most 0.22. VASP, on the same structures and where it found the same total moments, changed 26 cases' energies by 0.035 eV on average (1.3% of their mean size), and by at most 0.18. A finer k-mesh changed 24 cases' energies by 0.007 eV on average (0.2% of their mean size), and by at most 0.08.", "With two or more ligands on the atom, one search alone can miss a far lower form. ", "Molecules and crystals passed our check of the changes between like cases, against measured or tabulated enthalpies, which include the vibrations that these energies lack. r²SCAN+rVV10's mean errors, with their shares of the enthalpies' mean size, were 0.17 eV (5%) for 19 sublimations of halides, 0.10 eV (9%) for 13 gaseous dimers and adducts, 0.31 eV (33%) for 9 gas reactions that each exchange two to four F for Cl (half of it from InF₃ alone) and 0.33 eV (35%) for 4 reactions that form gaseous acetylacetonates. In the first two groups its values mostly lie above the enthalpies. On r²SCAN+rVV10's structures the four shares were 4, 8, 50 and 52% in HSE06-D3(BJ); 11, 10, 39 and 46% in rev-vdW-DF2; 43, 42, 41 and 53% in RPBE; 4, 5, 35 and 24% in ωB97M-V.", "Energies are electronic ones, extrapolated to no smearing, with no zero-point, thermal or entropy terms and no spin–orbit coupling. They hold for this slab and coverage, and the slab's size wasn't varied for this case.", "These are differences between minima. No barrier was calculated, nor any decomposition of the ligands, and each gas is the one written molecule, though some would condense or form larger ones."], "values": [{"quantity": "energy to take up the last ligand from its acid", "definition": "[the starting surface] + HNMe₂ → [the surface with 1 NMe₂ on its La atom and 1 Cl fewer] + HCl", "eV": {"r²SCAN+rVV10": 1.46, "HSE06-D3(BJ)": 1.51, "rev-vdW-DF2": 1.39, "RPBE": 1.78, "ωB97M-V": 1.47}, "agreement": "The 4 methods with dispersion agree on the sign, and span 0.12 eV, or 8% of r²SCAN+rVV10's value. RPBE, without dispersion, has the same sign as r²SCAN+rVV10."}, {"quantity": "energy for the atom to leave with its ligands", "definition": "[the surface with 1 NMe₂ on its La atom and 1 Cl fewer] → [the surface without its La atom and 3 Cl] + LaCl₂(NMe₂)", "eV": {"r²SCAN+rVV10": 4.73, "HSE06-D3(BJ)": 4.84, "rev-vdW-DF2": 4.29, "RPBE": 1.69, "ωB97M-V": 5.25}, "agreement": "The 4 methods with dispersion agree on the sign, and span 0.96 eV, or 20% of r²SCAN+rVV10's value. RPBE, without dispersion, has the same sign as r²SCAN+rVV10."}, {"quantity": "energy for the atom to leave as its plain halide", "definition": "[the starting surface] → [the surface without its La atom and 3 Cl] + LaCl₃", "eV": {"r²SCAN+rVV10": 4.93, "HSE06-D3(BJ)": 5.1, "rev-vdW-DF2": 4.51, "RPBE": 2.21, "ωB97M-V": 5.44}, "agreement": "The 4 methods with dispersion agree on the sign, and span 0.93 eV, or 19% of r²SCAN+rVV10's value. RPBE, without dispersion, has the same sign as r²SCAN+rVV10."}, {"quantity": "energy of the whole removal from this site", "definition": "[the starting surface] + HNMe₂ → [the surface without its La atom and 3 Cl] + LaCl₂(NMe₂) + HCl", "eV": {"r²SCAN+rVV10": 6.19, "HSE06-D3(BJ)": 6.35, "rev-vdW-DF2": 5.68, "RPBE": 3.47, "ωB97M-V": 6.72}, "agreement": "The 4 methods with dispersion agree on the sign, and span 1.04 eV, or 17% of r²SCAN+rVV10's value. RPBE, without dispersion, has the same sign as r²SCAN+rVV10."}, {"quantity": "energy of the whole removal from the bulk crystal", "definition": "[one La atom's share of the bulk crystal] + HNMe₂ → LaCl₂(NMe₂) + HCl", "eV": {"r²SCAN+rVV10": 4.75, "HSE06-D3(BJ)": 4.9, "rev-vdW-DF2": 4.35, "RPBE": 2.76, "ωB97M-V": 5.07}, "agreement": "The 4 methods with dispersion agree on the sign, and span 0.72 eV, or 15% of r²SCAN+rVV10's value. RPBE, without dispersion, has the same sign as r²SCAN+rVV10."}], "states": {"about": "All of these are r²SCAN+rVV10's, unless a key names another method. An atom's number is its place in the cell, and a bonded neighbour is any atom within about 1.3 times the sum of the covalent radii. A slab's gap and edges are those of the whole thin slab at its k-points, surface states and underside included, so they aren't the material's own. Where a molecule has no bound empty level, its LUMO is a state of its box. The dipole is the whole cell's, and is positive where its positive end is on top. Numbers differ from state to state. Positions are those of the reacting atom, its ligands and their bonded neighbours, or of the atoms around a vacancy, with the vacuum along +z.", "each": [{"state": "the starting surface", "formula": "La₂₄Cl₇₂", "bonded_neighbours_Å": {"La22": "8 Cl at 2.87 to 3.00"}, "bonds_that_tie_it_to_the_surface_Å": {"La22": [2.87, 2.87, 2.89, 2.93, 2.95, 2.95, 3.0, 3.0]}, "bader_charges_e": {"La22": 2.14}, "gap_eV": {"r²SCAN+rVV10": 4.34, "HSE06-D3(BJ)": 5.71}, "band_edges_from_the_vacuum_eV": {"r²SCAN+rVV10": {"highest_filled": -8.01, "lowest_empty": -3.68}, "HSE06-D3(BJ)": {"highest_filled": -8.57, "lowest_empty": -2.87}}, "dipole_e_Å": -0.01, "positions_Å": "La22 11.19 1.09 16.20; Cl56 10.42 -1.09 14.37; Cl57 13.23 -1.09 16.48; Cl65 12.98 1.09 13.88; Cl75 10.42 3.28 14.37; Cl76 13.23 3.28 16.48; Cl77 8.31 1.09 15.90; Cl85 10.32 -1.09 17.85; Cl89 10.31 3.28 17.85"}, {"state": "the surface with 1 NMe₂ on its La atom and 1 Cl fewer", "formula": "La₂₄C₂H₆NCl₇₁", "other_starts_relaxed_by_dft_lie_higher_by_eV": [0.0, 0.04], "bonded_neighbours_Å": {"La22": "N96 2.57, H104 2.63, Cl88 2.90, Cl77 2.93, Cl56 2.93, Cl65 2.99, Cl57 3.00, Cl75 3.06, Cl76 3.07, C98 3.02"}, "bonds_that_tie_it_to_the_surface_Å": {"La22": [2.9, 2.93, 2.93, 2.99, 3.0, 3.06, 3.07]}, "ligands'_bonds_to_metal_atoms_Å": ["NMe₂: N96–La14 2.59, N96–La22 2.57, C98–La22 3.02"], "rise_from_its_starting_place_Å": 0.12, "bader_charges_e": {"La22": 2.11, "N96": -1.21, "sum over the ligands": -0.59}, "gap_eV": {"r²SCAN+rVV10": 3.11, "HSE06-D3(BJ)": 4.5}, "band_edges_from_the_vacuum_eV": {"r²SCAN+rVV10": {"highest_filled": -6.41, "lowest_empty": -3.29}, "HSE06-D3(BJ)": {"highest_filled": -6.99, "lowest_empty": -2.48}}, "dipole_e_Å": 0.4, "positions_Å": "La14 11.19 -3.17 16.28; La22 11.19 0.99 16.32; Cl56 10.40 -1.09 14.41; Cl57 13.32 -1.12 16.42; Cl65 12.99 1.08 13.93; Cl75 10.42 3.25 14.42; Cl76 13.23 3.27 16.52; Cl77 8.29 1.09 15.88; Cl88 10.30 3.25 17.90; N96 10.65 -1.10 17.73; C97 9.26 -0.96 18.21; C98 11.52 -0.66 18.82; H99 8.54 -1.20 17.43; H100 9.04 0.07 18.55; H101 9.07 -1.62 19.06; H102 12.50 -1.12 18.80; H103 11.06 -0.86 19.80; H104 11.69 0.45 18.84"}, {"state": "HNMe₂", "formula": "C₂H₇N", "bonded_neighbours_Å": {"H1": "N2 1.01"}, "bader_charges_e": {"H1": 0.34, "N2": -1.03}}, {"state": "HCl", "formula": "HCl", "bonded_neighbours_Å": {"H1": "Cl2 1.28"}, "bader_charges_e": {"H1": 0.29, "Cl2": -0.29}}, {"state": "the surface without its La atom and 3 Cl", "formula": "La₂₃Cl₆₉", "other_starts_relaxed_by_dft_lie_higher_by_eV": [0.01, 0.19, 0.56], "bonded_neighbours_Å": {"Cl55": "La13 2.77, La14 2.88", "Cl73": "La21 2.77, La20 2.88", "Cl63": "La17 2.80, La16 2.80", "Cl85": "La20 2.76, La16 2.98", "Cl81": "La14 2.76, La17 2.98", "La14": "Cl81 2.76, Cl54 2.85, Cl55 2.88, Cl59 2.89, Cl82 2.90, Cl56 2.90, Cl76 2.94", "La20": "Cl85 2.76, Cl61 2.85, Cl73 2.88, Cl84 2.89, Cl68 2.89, Cl70 2.90, Cl69 2.93", "La16": "9 Cl at 2.80 to 3.09"}, "gap_eV": {"r²SCAN+rVV10": 4.16, "HSE06-D3(BJ)": 5.48}, "dipole_e_Å": 0.16, "positions_Å": "La14 18.58 9.74 15.98; La16 22.20 16.32 14.21; La20 18.58 18.67 15.98; Cl55 17.50 12.23 15.02; Cl63 20.38 14.20 14.05; Cl73 17.50 16.18 15.02; Cl81 20.50 11.62 16.61; Cl85 20.50 16.79 16.61"}, {"state": "LaCl₂(NMe₂)", "formula": "LaC₂H₆NCl₂", "other_starts_relaxed_by_dft_lie_higher_by_eV": [0.0], "bonded_neighbours_Å": {"La1": "N4 2.20, Cl2 2.63, Cl3 2.63, C5 3.18"}, "bader_charges_e": {"La1": 2.02, "Cl2": -0.73, "Cl3": -0.74, "N4": -1.24}, "homo_lumo_gap_eV": {"r²SCAN+rVV10": 3.49, "HSE06-D3(BJ)": 3.98}, "positions_Å": "La1 8.17 7.74 9.43; Cl2 6.08 7.40 7.87; Cl3 8.19 9.19 11.62; N4 10.07 7.81 8.33; C5 11.27 8.30 8.98; C6 10.27 7.47 6.94; H7 11.07 8.56 10.02; H8 11.66 9.20 8.49; H9 12.07 7.55 8.97; H10 9.33 7.13 6.49; H11 11.01 6.68 6.81; H12 10.61 8.34 6.36"}, {"state": "LaCl₃", "formula": "LaCl₃", "bonded_neighbours_Å": {"La1": "Cl3 2.58, Cl4 2.58, Cl2 2.58"}, "bader_charges_e": {"La1": 2.07, "Cl4": -0.69}}]}, "run_times": ["r²SCAN+rVV10 relaxation in our DFT code, with the learned potential PET-MAD choosing the steps, 12 runs (92 to 104 atoms): 38 to 341 s each on 16 vCPUs (AMD EPYC, Intel Xeon).", "r²SCAN+rVV10 single point in our DFT code, with a search for lower electronic states, 12 runs (92 to 104 atoms): 76 to 275 s each on 16 vCPUs (AMD EPYC, AMD EPYC 9755, Intel Xeon 6975P-C).", "search for low forms with the learned potential PET-MAD and D3(BJ), 5 runs (92 to 104 atoms): 737 to 2,035 s each on 16 vCPUs (AMD EPYC, Intel Xeon).", "search for low forms with the learned potential PET-MAD and D3(BJ) (96 atoms): 1,406 s on 32 vCPUs (AMD EPYC).", "rev-vdW-DF2 single point in our DFT code, with a search for lower electronic states, 4 runs (92 to 104 atoms): 58 to 209 s each on 16 vCPUs (AMD EPYC, AMD EPYC 9755).", "RPBE single point in our DFT code, with a search for lower electronic states, 4 runs (92 to 104 atoms): 40 to 145 s each on 16 vCPUs (AMD EPYC, AMD EPYC 9755).", "HSE06-D3(BJ) single point in our DFT code, with a search for lower electronic states, 3 runs (92 to 96 atoms): 18 to 22 s each on one H200.", "ωB97M-V single point in our DFT code, with a search for lower electronic states, 2 runs (96 to 104 atoms): 46 to 60 s each on one H100.", "HSE06-D3(BJ) single point in our DFT code, with a search for lower electronic states (104 atoms): 22 s on one H100.", "search for a molecule's low forms with the learned potential OrbMol-v2, 4 runs (2 to 12 atoms): 9 to 24 s each on 8 vCPUs (AMD EPYC).", "r²SCAN+rVV10 relaxation of a molecule in our DFT code, with the learned potential OrbMol-v2 choosing the steps, 5 runs (2 to 12 atoms): 13 to 90 s each on 16 vCPUs (AMD EPYC, Intel Xeon).", "r²SCAN+rVV10 single point of a molecule in our DFT code, with a search for lower electronic states, 5 runs (2 to 12 atoms): 37 to 88 s each on 8 vCPUs (AMD EPYC, Intel Xeon).", "rev-vdW-DF2 single point of a molecule in our DFT code, with a search for lower electronic states, 4 runs (2 to 12 atoms): 21 to 99 s each on 8 vCPUs (AMD EPYC, Intel Xeon).", "RPBE single point of a molecule in our DFT code, with a search for lower electronic states, 4 runs (2 to 12 atoms): 9 to 66 s each on 8 vCPUs (AMD EPYC, Intel Xeon).", "HSE06-D3(BJ) single point of a molecule in our DFT code, with a search for lower electronic states, 3 runs (2 to 10 atoms): 17 to 31 s each on 8 vCPUs (AMD EPYC).", "ωB97M-V single point of a molecule in our DFT code, with a search for lower electronic states, 3 runs (2 to 10 atoms): 60 to 83 s each on 8 vCPUs (AMD EPYC).", "ωB97M-V single point in our DFT code, with a search for lower electronic states, 2 runs (92 atoms): 45 to 48 s each on one H200.", "HSE06-D3(BJ) single point of a molecule in our DFT code, with a search for lower electronic states (12 atoms): 68 s on 16 vCPUs (AMD EPYC 9755).", "ωB97M-V single point of a molecule in our DFT code, with a search for lower electronic states (12 atoms): 187 s on 16 vCPUs (AMD EPYC 9755).", "r²SCAN+rVV10 single point of the bulk crystal in our DFT code, with a search for lower electronic states (8 atoms): 7 s on 16 vCPUs (AMD EPYC).", "rev-vdW-DF2 single point of the bulk crystal in our DFT code, with a search for lower electronic states (8 atoms): 5 s on 16 vCPUs (AMD EPYC).", "RPBE single point of the bulk crystal in our DFT code, with a search for lower electronic states (8 atoms): 5 s on 16 vCPUs (AMD EPYC).", "HSE06-D3(BJ) single point of the bulk crystal in our DFT code, with a search for lower electronic states (8 atoms): 97 s on 16 vCPUs (AMD EPYC).", "ωB97M-V single point of the bulk crystal in our DFT code, with a search for lower electronic states (8 atoms): 18 s on one H200."]}